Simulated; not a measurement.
{"formula": "Ni5Cu5Zn2", "space_group": "C2/m", "property": "Bader charges", "method": {"name": "r²SCAN, with Bader's analysis of the density", "program": "our DFT code", "known_error": "In our tests on over 100 crystals, our DFT code's and VASP's mean charges of an element differed by 0.01 e in the median, and by about 0.3 e at most, in perchlorates, where our DFT code's match a calculation with all the electrons."}, "notes": ["Sites are numbered by element in the order of the structure's list, and are given only where an element's atoms differ by 0.05 e or more.", "A Bader charge is not an oxidation state: in a salt it's usually smaller, and in an alloy it also counts how the atoms share the space.", "Our own script averages the atoms' charges, and gives any maximum of the density on a bond between two like atoms of a non-metal or metalloid to those atoms.", "Electrons between the atoms, as in an electride, count as an atom's unless the density has a maximum there."], "values": {"mean_charges_e": {"Ni": -0.1, "Cu": 0.0, "Zn": 0.26}, "charges_of_unlike_sites_e": {"Ni1": -0.15, "Ni2": -0.12, "Ni3": -0.06}, "mean_basin_volumes_Å3": {"Ni": 11.4, "Cu": 11.1, "Zn": 11.1}}, "structure": {"cell": {"a": 10.663, "b": 3.551, "c": 7.958, "beta": 116.86}, "sites": [["Ni", "2a", 0, 0, 0], ["Ni", "4i", 0.0834, 0, 0.7472], ["Ni", "4i", 0.1669, 0, 0.4998], ["Cu", "2d", 0, 0.5, 0.5], ["Cu", "4i", 0.2514, 0, 0.2555], ["Cu", "4i", 0.4148, 0, 0.7432], ["Zn", "4i", 0.3391, 0, 0.0027]], "relaxed_in": "r²SCAN", "starting_structure": "a calculated one from the Alexandria database"}, "ground_state": {"method": "r²SCAN", "program": "our DFT code", "energy_above_hull_meV_per_atom": 55, "magnetic_order": "none"}, "run_times": {"this_property": ["Our DFT code, r²SCAN single point with Bader charges (12 atoms, 735 k-points): 22 s on 16 vCPUs (AMD EPYC)."]}}